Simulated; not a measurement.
{"formula": "Tm2S3", "space_group": "R-3c", "property": "effective masses", "method": {"name": "r²SCAN without spin–orbit coupling or phonons, as the bare bands' conductivity masses, averaged over each edge's carriers at 300 K", "program": "Our DFT code and BoltzTraP2 26.3.1", "known_error": "We have no test with 4f electrons in the core, and in our tests against HSE06 with spin–orbit coupling, r²SCAN's mean masses were 8% off for the electrons of 12 semiconductors and 13% off for the holes of nine, which were mostly too light."}, "notes": ["A carrier's mass is the harmonic mean over directions.", "The distance to the next band is the least at one k-point, among the states within 0.1 eV of the edge.", "Real 4f levels, which are left out, can lie within the gap, and then take the place of a band edge.", "Coordinates of k are in the reciprocal axes of the conventional cell.", "The remaining notes are on the crystal's structure and ground state.", "A real form can lie above another if it is made at high pressure or temperature. DFT can also misrank two forms, as r²SCAN puts rutile above anatase, and hcp Co above bcc.", "Tm is calculated as trivalent, with its 4f electrons held in the core, so their moment and levels are left out. Its PAW file is pslibrary's, regenerated with an added f projector that was set by agreement with VASP.", "The gap in r²SCAN is usually too narrow, but the 4f levels that are left out, above all Pr's and Tb's, can really lie inside a wide gap, and make the real one narrower still."], "caution": "The crystal's structure or ground state is in some doubt; see the notes after the results.", "values": {"electron_mass_mₑ": 1.0, "electron_masses_by_direction_mₑ": {"in the ab plane": 0.84, "along c": 1.7}, "electron_density_of_states_mass_mₑ": 4.2, "effective_density_of_conduction_states_at_300_K_per_cm3": 2.2e+20, "conduction_bottom_at": "near k = (0.29, 0.29, 0)", "distance_to_the_next_conduction_band_eV": 0.0, "hole_mass_mₑ": 1.2, "hole_masses_by_direction_mₑ": {"in the ab plane": 1.2, "along c": 1.2}, "hole_density_of_states_mass_mₑ": 1.3, "effective_density_of_valence_states_at_300_K_per_cm3": 3.8e+19, "valence_top_at": "Γ", "distance_to_the_next_valence_band_eV": 0.0}, "structure": {"cell": {"a": 6.762, "c": 18.261}, "sites": [["Tm", "12c", 0, 0, 0.1506], ["S", "18e", 0.3031, 0, 0.25]], "relaxed_in": "r²SCAN", "starting_structure": "a measured one from the Crystallography Open Database"}, "ground_state": {"method": "r²SCAN", "program": "our DFT code", "energy_above_hull_meV_per_atom": 14, "magnetic_order_without_4f_moments": "none"}, "notes_on_the_results": {"notes": ["The remaining notes are on the crystal's structure and ground state.", "The crystal lies 14 meV per atom above another structure of this formula, a measured one (COD 1537163) in space group Ia-3."]}, "run_times": {"this_property": ["Our DFT code, r²SCAN single point with band energies, 2 runs (10 atoms, 50 k-points): 5 s (bands at 1 k-point) and 12 s (bands at 32 k-points) on 4 vCPUs (AMD EPYC).", "Our DFT code, r²SCAN single point with band energies, 5 runs (10 atoms, 50 k-points): from 9 s (bands at 320 k-points) to 12 s (bands at 185 k-points) on 16 vCPUs (AMD EPYC), summing to 55 s.", "BoltzTraP2, band interpolation and Boltzmann transport (10 atoms, 5 bands, 625 irreducible k-points): 20 s on 4 vCPUs (AMD EPYC).", "Together these used 17 vCPU-minutes."]}}